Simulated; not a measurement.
{"formula": "Ba2YCu3O7", "space_group": "Pmmm", "property": "the elastic constants, and the bulk, shear and Young's moduli", "method": {"name": "small strains, starting from the crystal as relaxed in vdW-DF-cx", "program": "VASP 6.6.1", "run_in": "vdW-DF-cx", "as_run": ["VASP strained the relaxed crystal, in vdW-DF-cx."], "by_quantity": ["bulk modulus: vdW-DF-cx, Hill's mean"], "in_general": "The cell is strained slightly along each independent direction, its atoms are relaxed, and the elastic constants are read from the stresses, in the ground state's own method and magnetic order. The moduli are Hill's means for a dense polycrystal at 0 K. They say how a perfect crystal gives at first, and nothing of when it yields or breaks. Our DFT code, VASP or ABINIT gives the forces and stresses, and our own scripts fit the constants to them. Outside our DFT code they also relax the atoms, and they correct VASP's stress for its cutoff."}, "notes": ["VASP strained the relaxed crystal, in vdW-DF-cx."], "values": {"bulk_modulus_in_GPa": 129, "shear_modulus_in_GPa": 63, "Young's_modulus_in_GPa": 162}, "structure": {"cell": {"a": 3.797, "b": 3.881, "c": 11.518}, "sites": [["Ba", "2q", 0, 0, 0.3186], ["Y", "1a", 0, 0, 0], ["Cu", "1h", 0.5, 0.5, 0.5], ["Cu", "2t", 0.5, 0.5, 0.1478], ["O", "1d", 0.5, 0, 0.5], ["O", "2r", 0, 0.5, 0.1219], ["O", "2s", 0.5, 0, 0.1233], ["O", "2t", 0.5, 0.5, 0.3379]], "relaxed_in": "vdW-DF-cx", "starting_structure": "a measured one from the Crystallography Open Database"}, "notes_on_the_results": {"notes": ["Elastic constants in GPa (atoms relaxed under strains of about 2%, x along a and y in the plane of a and b): C₁₁ = 234, C₁₂ = 127, C₁₃ = 73.1, C₂₂ = 255, C₂₃ = 68.2, C₃₃ = 175, C₄₄ = 55.4, C₅₅ = 47.2, C₆₆ = 89.7.", "A polycrystal, by Hill's mean: bulk modulus 129 GPa, shear modulus 62.8 GPa, Young's modulus 162 GPa, Poisson's ratio 0.29."]}, "run_times": {"this_calculation": ["The learned potential PET-OMat, finite-difference Hessian to precondition DFT's relaxation, 6 runs (13 atoms): 12 to 13 s each on 4 vCPUs (AMD EPYC), summing to 73 s.", "VASP, vdW-DF-cx relaxation in a fixed cell for the elastic constants, 6 runs (13 atoms, 1,125 k-points, 3 steps): 22 to 32 min each on 16 vCPUs (AMD EPYC), summing to 2.6 h.", "Together these used 41 vCPU-hours."]}}